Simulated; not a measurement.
{"material": "Pt₃Pb", "family": "compounds of solder joints and wire bonds", "design": {"compound": "Pt3Pb", "pad": "Pt", "solder": "Pb"}, "formula": "Pt3Pb", "started_from": "a measured structure of the plain compound (Ellner, Journal of the Less-Common Metals 78, 21, 1981; Crystallography Open Database 1523554)", "space_group_of_that_start": "Pm-3m", "method": "r²SCAN, at 0 K, with the cell and atoms relaxed and without spin–orbit coupling", "check_against_measurements": {"summary": "For plain compounds the change of volume passed its check against diffraction, where differences between two missed by 1.6 percentage points (root mean square, 106 crystals), or 2.1 for those of Fe and Co (19). Differences in the heat missed calorimetry's by 11 kJ for each mole of atoms on 44 crystals, and by 9 on 8 of Fe and Co. Young's modulus was compared with measurements on 15, one of them calculated in another structure, while Fe₃Al, tried later, gave no value. The energy above rivals is unchecked.", "properties": {"change of volume": {"bar": "met", "least_change_taken_as_resolved": "2.2 percentage points"}, "heat of reaction": {"bar": "missed, with an error in a change of 11 kJ for each mole of atoms, against a bar of 8 and 27 for predicting no change", "least_change_taken_as_resolved": "11.1 kJ/mol of atoms"}, "Young's modulus": {"bar": "missed, with an error in a ratio of a factor of 1.33, against a bar of 1.22 and 1.58 for predicting no change", "least_change_taken_as_resolved": "34%"}}}, "warnings": "The compound is in the lowest of the ordered structures that were tried, which isn't always the one that is known, and it may form only when hot or under pressure. Most measured compounds of Cu, Ni, Fe and Co give out more heat than is calculated, so a positive heat needn't mean that one doesn't form. The rivals are the elements and a list of binary compounds, calculated in the same way, with no solid solutions or ternary compounds. Phonons aren't tested.", "volume_change_on_forming_from_the_solid_elements_percent": -10.98, "heat_of_formation_kJ_per_mole_of_atoms": -11.39, "energy_above_its_rivals_kJ_per_mole_of_atoms": 3.34, "rivals_lowest_mixture_by_shares_of_the_atoms": {"Pt": 0.5, "PtPb": 0.5}, "largest_move_of_an_atom_on_relaxing_angstrom": 0.0, "largest_strain_of_the_cells_shape_percent": 0.0, "passes_the_test_of_stability": true, "test_of_stability": "On relaxing, no atom moves by over 0.6 Å and the cell's shape strains by at most 12%. The crystal also lies at most 5 kJ for each mole of atoms above its rivals, or, if the compound without additives already lies above its own rivals, at most 5 kJ more than that.", "volume_cubic_angstrom_per_atom": 17.144, "density_g_per_cm3": 19.189, "structure_before_relaxing": {"cell_angstrom": [[4.058, 0.0, 0.0], [0.0, 4.058, 0.0], [0.0, 0.0, 4.058]], "symbols": ["Pt", "Pt", "Pt", "Pb"], "fractional_positions": [[0.0, 0.5, 0.5], [0.5, 0.0, 0.5], [0.5, 0.5, 0.0], [0.0, 0.0, 0.0]]}, "structure_after_relaxing": {"cell_angstrom": [[4.0932, 0.0, 0.0], [0.0, 4.0932, 0.0], [0.0, 0.0, 4.0932]], "symbols": ["Pt", "Pt", "Pt", "Pb"], "fractional_positions": [[0.0, 0.5, 0.5], [0.5, 0.0, 0.5], [0.5, 0.5, 0.0], [0.0, 0.0, 0.0]]}, "hill_moduli_GPa": {"young": 134.2, "bulk": 192.0, "shear": 48.5}, "elastic_constants_in_the_relaxed_structures_axes_GPa": [[241.5, 167.3, 167.3, 0.0, 0.0, 0.0], [167.3, 241.5, 167.3, 0.0, 0.0, 0.0], [167.3, 167.3, 241.5, 0.0, 0.0, 0.0], [0.0, 0.0, 0.0, 58.1, 0.0, 0.0], [0.0, 0.0, 0.0, 0.0, 58.1, 0.0], [0.0, 0.0, 0.0, 0.0, 0.0, 58.1]], "elasticity": "Voigt order xx, yy, zz, yz, xz, xy, with engineering shears, from stresses under strains of about 1% with the atoms relaxed. The moduli are Hill's means for random grains.", "run_times": ["r²SCAN relaxation of the cell, 2 runs (4 atoms): 15 to 16 s each on 4 vCPUs (AMD EPYC).", "r²SCAN relaxation in a strained cell, 2 runs (4 atoms): 35 to 39 s each on 4 vCPUs (AMD EPYC).", "r²SCAN relaxation in a strained cell (4 atoms): 15 s on 16 vCPUs (AMD EPYC).", "r²SCAN bands in the DFT code (4 atoms): 5 s on 16 vCPUs (AMD EPYC)."]}